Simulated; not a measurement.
{"what": "Modifying a surface, as before an etch: added Cl, on bare Si₀.₅Ge₀.₅(100), with buckled dimers (p(2×2))", "coverage": "12 Cl atoms in the cell, which is 9.8 per nm², or 3/2 for each (1×1) cell of the unreconstructed face", "series": "The coverage changes, through 2, 4, 6, 8, 10, 12 and 16 in the cell.", "method": "Plane-wave PAW DFT in our DFT code, with a smooth cutoff centred on 570 eV, a Γ-centred 3×3 mesh, a dipole correction, and Gaussian smearing of 0.02 eV, extrapolated to zero. Slabs and gases were relaxed in r²SCAN+rVV10. RPBE, rev-vdW-DF2 and HSE06 are single points on the r²SCAN+rVV10 structures and lattice, and of those only rev-vdW-DF2 has dispersion. The cell keeps the untreated lattice, so a modified layer can be strained. Energies have no zero-point, thermal or spin–orbit terms, and none is a barrier. Each slab's energy had a search for lower electronic states, spin-polarised ones included (a lighter one in HSE06). Each gas is the lowest of a few shapes, in each functional's own lowest spin, which needn't be the measured ground state.", "starting_surface": "Ge₂₈H₁₆Si₂₈, over 122.5 Å². The slab was cut from the bulk crystal, with 7 atomic layers and an H-capped back. The lowest 2 layers and their H are held. The alloy is one random arrangement, with each layer half Ge and every dimer Si–Ge, whereas Ge gathers at a real face.", "search": "Basin hopping with short anneals, on the learned potentials PET-MAD-XS and PET-MAD-S (1.6), which have no spin, tried 8,288 structures, with the added atoms on the surface, in its bonds and beneath it. From the lowest, 200 more were tried on another learned potential. The lowest structures at a neighbouring coverage (after a further search) and with other added elements were also tried here, first on a learned potential. The structure shown was missed by this coverage's own search, and made from the lowest with another element in the added one's place. The surface's own atoms could move, but none was added or lost. A structure didn't count if a molecule had come off, if two like added atoms had bonded, if one lay among the held atoms, or if it stood over 6 Å above the starting top. In a rebuilt layer Si and Ge could change places, so its mean, and its step from a plain overlayer, can include that gain. DFT calculated 21 of them and relaxed 14, with PET-MAD-S choosing the optimiser's steps. The lowest in this cell needn't be the real surface's form, nor one that it can reach.", "known_errors": "This kind's check against measurements passed for structures, and missed for energies and levels. In r²SCAN+rVV10, 25 bond lengths of adatoms on metals, Si and Ge were off by a mean 1.3% (0.03 Å), and the commonest site was right in all 30 layers, though for I on Ni(100) the lowest structure was a rebuilt one, and not the measured overlayer. It overbound H, O, Cl and I on metals by a mean 12% of the bond to the free atom (0.41 eV in 14 cases, against a mark of 8%), and by 28% in the four with a halogen. On those 14, rev-vdW-DF2 erred by 12% and RPBE by 5%. They take the lowest calculated coverage, which can be below the measured one. In r²SCAN+rVV10, eight changes of a work function, ionisation energy or electron affinity were off by a mean 38% (0.51 eV, against a mark of 25%), and 11 of 12 measured signs were right. The largest error was 87% (2.6 eV), for O on diamond, where the search found a rebuilt layer that the real surface needn't have. No binding energy was checked on a semiconductor. Against nine measured enthalpies of reactions among main-group gases, the bare electronic energies were off by a mean 2% (0.16 eV) in r²SCAN+rVV10, 8% in RPBE, 5% in rev-vdW-DF2 and 2% in HSE06. Against four of tungsten's fluorides, which also lack spin–orbit coupling, r²SCAN+rVV10 overbound by a mean 7% (0.9 eV). Removal energies haven't been checked against measurements, and aren't etch rates. They can jump by several eV between coverages, with how well the hole heals. Of about 1,600 whose remaining atoms another calculation also reached, a fifth were over 10% lower with the rest in its lowest known form. RPBE's removal energies can be far below the others'. In one test each on Si, TiN and HfO₂, relaxing the slabs in RPBE at its own volume raised them by 1, 5 and 19% (up to 0.65 eV), which closed under a fifth of that difference. A second search, twice as hard and from another seed, ended over 0.05 eV a cell above or below the first in 3 of 78 plain overlayers, and in 33 of 76 rebuilt layers. Those 33 differed by a median 3% of the mean reaction energy (0.04 eV), and four by over 10%. On the same structures and one k-point, VASP differed from our DFT code by a mean 0.7% in both 173 reaction energies (0.01 eV) and 100 removal energies (0.03 eV). Lower structures can still have been missed. A rebuilt layer's shift of levels depends on the structure that its search ended in, which all the methods share. In 76 such layers a second search moved it by a mean 22% (0.24 eV) in r²SCAN+rVV10, and by up to 2 eV, with a change of sign. It moved 78 plain overlayers' shifts by a mean 4%, and seven of those by 0.05 to 0.5 eV.", "lowest_structure_in_r²SCAN+rVV10": "Back bonds broken in the cell: 12. Added atoms that lie beneath a neighbour: 0. Atoms other than H, N, O, S and halogens that lie over 1.2 Å from the starting places that they best match: 2 Ge (up to 4.1 Å) and 4 Si (up to 4.8 Å; 2 lifted by over 1.5 Å, and at most 2.8). New bonds among the surface's own atoms: 5 Ge–Ge, 1 Si–Si and 3 Ge–Si.", "reaction_energies_eV (negative is downhill)": [{"reaction": "1/2 Cl₂(g) → Cl(surface)", "mean_from_the_starting_surface": {"r²SCAN+rVV10": -2.25, "RPBE": -1.72, "rev-vdW-DF2": -2.05, "HSE06": -2.01}, "methods_on_its_sign": "they agree", "mean_from_10_to_12_in_the_cell": {"r²SCAN+rVV10": -1.86, "RPBE": -1.13, "rev-vdW-DF2": -1.67, "HSE06": -1.51}}, {"reaction": "Cl(g) → Cl(surface)", "mean_from_the_starting_surface": {"r²SCAN+rVV10": -3.56, "RPBE": -3.02, "rev-vdW-DF2": -3.46, "HSE06": -3.32}, "methods_on_its_sign": "they agree"}, {"reaction": "HCl(g) → Cl(surface) + 1/2 H₂(g)", "mean_from_the_starting_surface": {"r²SCAN+rVV10": -1.29, "RPBE": -0.82, "rev-vdW-DF2": -1.19, "HSE06": -1.03}, "methods_on_its_sign": "they agree"}], "taking_off_an_atom": {"about": "The energy to take one atom of the surface into the gas, alone or with ligands from within 5 Å. PET-MAD-S ranked up to 12 unlike atoms that have enough within that reach, mostly with only their own and the nearest others, and DFT relaxed what the easiest of those left behind. That had no further search, so each value is an upper bound on its reaction's energy in this cell. A lone atom was taken from a modified site. Bonds and moves are net changes, since a like atom can drop into the hole. Only these products were tried.", "from_this_surface": [{"leaves_as": "SiCl₃(g)", "its_unpaired_electrons_in_r²SCAN+rVV10": 1, "energy_eV": {"r²SCAN+rVV10": 2.3, "RPBE": 0.79, "rev-vdW-DF2": 2.21, "HSE06": 1.63}, "methods_on_the_sign": "they agree", "bonds_cut": {"Ge–Si": 1}, "its_ligands": "It had 3 of its 3 ligands already.", "atoms_tried": 7, "largest_move_of_the_rest_Å": 2.03}, {"leaves_as": "SiCl₄(g)", "its_unpaired_electrons_in_r²SCAN+rVV10": 0, "energy_eV": {"r²SCAN+rVV10": 1.33, "RPBE": -0.33, "rev-vdW-DF2": 1.19, "HSE06": 0.47}, "methods_on_the_sign": "they disagree, though the two with dispersion agree", "bonds_cut": {"Ge–Si": 1, "Si–Cl": 1}, "net_bonds_gained_by_the_rest": {"Ge–Si": 1}, "its_ligands": "It had 3 of its 4 ligands, and took 1 from other atoms.", "atoms_tried": 7, "largest_move_of_the_rest_Å": 3.04}, {"leaves_as": "GeCl₄(g)", "its_unpaired_electrons_in_r²SCAN+rVV10": 0, "energy_eV": {"r²SCAN+rVV10": 3.18, "RPBE": 1.29, "rev-vdW-DF2": 2.95, "HSE06": 2.22}, "methods_on_the_sign": "they agree", "bonds_cut": {"Ge–Ge": 2, "Ge–Si": 2, "Si–Cl": 4}, "net_bonds_gained_by_the_rest": {"Ge–Si": 2, "Si–Si": 2}, "its_ligands": "It had none of its 4 ligands, and took 4 from other atoms.", "atoms_tried": 8, "largest_move_of_the_rest_Å": 3.17}], "from_the_starting_surface": [{"leaves_as": "Si(g)", "its_unpaired_electrons_in_r²SCAN+rVV10": 2, "energy_eV": {"r²SCAN+rVV10": 5.72, "RPBE": 4.77, "rev-vdW-DF2": 5.21, "HSE06": 5.53}, "methods_on_the_sign": "they agree", "bonds_cut": {"Ge–Si": 3}, "atoms_tried": 8, "largest_move_of_the_rest_Å": 0.72}, {"leaves_as": "Ge(g)", "its_unpaired_electrons_in_r²SCAN+rVV10": 2, "energy_eV": {"r²SCAN+rVV10": 5.24, "RPBE": 4.19, "rev-vdW-DF2": 4.74, "HSE06": 4.98}, "methods_on_the_sign": "they agree", "bonds_cut": {"Ge–Ge": 3, "Ge–Si": 1}, "net_bonds_gained_by_the_rest": {"Ge–Si": 1}, "atoms_tried": 8, "largest_move_of_the_rest_Å": 2.6}]}, "the_modified_layer": {"about": "All in r²SCAN+rVV10, as means over each group. For the surface's own atoms, two numbers are the values before and after the modification. Bonds are judged by distance. A back bond joins two of the starting surface's atoms, other than H and terminal groups, and counts as broken once it's 25% longer or another atom has gone into it. ICOHP (more negative for a stronger covalent bond, and not a bond energy) and the bond order ICOBI come from our DFT code's own, still provisional projection, and compare only between bonds of the same elements. Bader's charges are left out where their basins are in doubt. Löwdin's depend on the projection, and show only trends.", "added_atoms": [{"atoms": "12 Cl, bonded to 1 Si", "height_over_those_Å": 1.0, "Bader_charge_e": -0.76, "Löwdin_charge_e": -0.2, "Cl–Si": {"length_Å": 2.057, "range_Å": [2.03, 2.1], "ICOHP_eV": -7.15, "ICOBI": 0.88}}], "lowest_and_highest_added_atom_over_the_starting_top_Å": [-0.38, 3.32], "mean_distance_to_the_nearest_like_added_atom_Å": {"Cl": 3.2}, "the_surface's_atoms": [{"atoms": "2 Si, bonded to 1 Cl of the added atoms", "rise_Å": 0.29, "Bader_charge_e": [0.06, 0.78], "change_of_Löwdin_charge_e": 0.23, "back_bonds_an_atom": {"before": 3.5, "kept": 3.0, "broken": 0.5}, "kept_back_bonds": {"to": "Ge, Si", "length_Å": [2.37, 2.415], "ICOHP_eV": [-5.51, -5.18], "ICOBI": [0.947, 0.865]}}, {"atoms": "2 Si, bonded to 2 Cl of the added atoms", "rise_Å": 0.89, "Bader_charge_e": [0.04, 1.44], "change_of_Löwdin_charge_e": 0.5, "back_bonds_an_atom": {"before": 3.5, "kept": 1.0, "broken": 2.5, "new": {"Si": 0.5, "Ge": 0.5}}, "kept_back_bonds": {"to": "Ge, Si", "length_Å": [2.393, 2.374], "ICOHP_eV": [-5.42, -5.46], "ICOBI": [0.985, 0.872]}}, {"atoms": "2 lifted Si, bonded to 3 Cl of the added atoms", "rise_Å": 2.63, "Bader_charge_e": [0.12, 2.26], "change_of_Löwdin_charge_e": 0.66, "back_bonds_an_atom": {"before": 3.0, "kept": 0.0, "broken": 3.0, "new": {"Ge": 1.0}}}], "broken_back_bonds_in_the_cell": 12}, "levels_eV": {"about": "The edges are the highest filled and lowest empty levels on the mesh, from the vacuum over the top face. The whole slab's are often states of its untreated back, so the upper half's take only levels with a third or more of their weight above about the starting slab's middle, and can jump by 1 eV or more as a level crosses that share. They are a thin slab's, which may be surface states, and aren't the bulk's ionisation energy or electron affinity.", "edges": {"r²SCAN+rVV10": {"before": {"whole_slab": [-5.28, -4.82], "upper_half": [-5.28, -4.82]}, "after": {"whole_slab": [-5.64, -4.54], "upper_half": [-5.64, -4.54]}}, "HSE06": {"before": {"whole_slab": [-5.42, -4.61], "upper_half": [-5.42, -4.61]}, "after": {"whole_slab": [-5.85, -4.41], "upper_half": [-5.85, -4.41]}}}, "rise_of_the_vacuum_level_over_the_held_atoms'_potential": {"r²SCAN+rVV10": 0.32, "RPBE": 0.39, "rev-vdW-DF2": 0.41, "HSE06": 0.42}}, "other_structures": {"others_that_r²SCAN+rVV10_relaxed_to_within_0.01_to_0.2_eV_a_cell": 0, "some_with_other_sites_or_bonds (which needn't be the next lowest)": [{"r²SCAN+rVV10_energy_above_this_one_eV_a_cell": 0.83, "added_atoms": "8 Cl bonded to 1 Si; 4 Cl bonded to 1 Ge. Broken bonds of the surface's own: 7. New ones: 5."}, {"r²SCAN+rVV10_energy_above_this_one_eV_a_cell": 1.27, "added_atoms": "6 Cl bonded to 1 Ge; 6 Cl bonded to 1 Si. Broken bonds of the surface's own: 6. New ones: 4."}]}, "structure": {"about": "Relaxed in r²SCAN+rVV10, in Cartesian Å, and without its 48 deepest atoms.", "cell": [[11.067, 0.0, 0.0], [0.0, 11.067, 0.0], [0.0, 0.0, 29.0]], "added": ["Cl 2.33 2.39 14.85", "Cl 6.09 6.56 14.62", "Cl 5.49 3.28 14.17", "Cl 8.42 4.36 13.77", "Cl 2.99 5.34 13.34", "Cl 4.90 0.15 13.22", "Cl 1.12 10.31 12.69", "Cl 0.32 3.73 12.66", "Cl 9.56 7.19 12.48", "Cl 7.13 9.35 12.35", "Cl 9.53 1.07 12.26", "Cl 3.40 8.42 11.16"], "others": ["Si 6.47 4.93 13.47", "Si 2.30 3.41 13.09", "Si 11.03 0.10 11.21", "Si 4.94 0.66 11.21", "Si 8.41 8.28 11.16", "Ge 3.21 2.38 11.14", "Ge 6.11 5.16 11.11", "Ge 8.04 3.62 10.61", "Ge 0.91 6.46 10.27", "Ge 6.90 1.51 9.97", "Si 4.23 9.85 9.87", "Ge 4.21 4.17 9.86", "Si 1.39 1.42 9.86", "Ge 9.79 9.66 9.86", "Si 7.01 6.96 9.82", "Ge 10.09 4.60 9.72", "Ge 2.61 5.57 8.62", "Si 5.58 8.39 8.57", "Ge 8.32 0.04 8.56", "Ge 0.08 8.12 8.55", "Si 2.67 11.00 8.50", "Si 0.07 2.81 8.46", "Ge 5.53 2.78 8.38", "Si 8.27 5.58 8.37"]}, "run_times": ["r²SCAN+rVV10 relaxation of the starting surface in our DFT code, with other functionals' single points (72 atoms): 2,432 s on 16 vCPUs (Intel Xeon).", "r²SCAN+rVV10 relaxations of a gas in our DFT code, with other functionals' single points, 9 runs (1 to 5 atoms): 29 to 470 s each on 8 vCPUs (AMD EPYC).", "relaxations with the treatment undone, on the learned potential PET-MAD-S (1.6): 19 s on 16 vCPUs (Intel Xeon 6975P-C).", "r²SCAN+rVV10 relaxations of the surfaces that products leave behind, in our DFT code, with other functionals' single points (71 atoms): 6,464 s on 16 vCPUs (AMD EPYC).", "HSE06 single points in our DFT code, from r²SCAN+rVV10's states (71 atoms): 4,249 s on 32 vCPUs (AMD EPYC 9755).", "basin hopping on the learned potentials PET-MAD-XS and PET-MAD-S (1.6), 3 runs (84 atoms): 1,442 to 4,508 s each on 16 vCPUs (AMD EPYC, Intel Xeon).", "random changes to structures, with no calculation: 5 s on 4 vCPUs (Intel Xeon).", "relaxations with a learned potential, and not DFT, 5 runs (84 atoms): 1 to 23 s each on one shared H100.", "r²SCAN+rVV10 relaxations of a coverage's candidates in our DFT code, with other functionals' single points, 2 runs (84 atoms): 659 to 2,018 s each on 16 vCPUs (AMD EPYC, AMD EPYC 9R45).", "r²SCAN+rVV10 relaxations of the surfaces that products leave behind, in our DFT code, with other functionals' single points (80 atoms): 2,937 s on 32 vCPUs (Intel Xeon 6975P-C).", "HSE06 single points in our DFT code, from r²SCAN+rVV10's states (79 atoms): 132 s on one H100.", "a look for atoms to remove, on the learned potential PET-MAD-S (1.6): 58 s on 32 vCPUs (AMD EPYC 9755)."]}